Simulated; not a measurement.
{"formula": "NiAu2", "space_group": "I4/mmm", "property": "magnetic moments under pressure", "method": {"name": "r²SCAN, from cells of slightly less and more volume with the shape and atoms relaxed, at 0 K", "program": "dft", "known_error": "In our tests of r²SCAN on three strongly magnetic metals, the net moment's fall with pressure was within 12% of the measured one in two of them, but three times too small in YFe₂, and in 29 crystals whose d ln m/d ln V was 1 or more, another meta-GGA found no magnetic order in half, and typically differed by a factor of two in the rest."}, "notes": ["The values leave out spin–orbit coupling."], "caution": "Some of these results are doubtful; see the notes after them.", "structure": {"cell": {"a": 2.887, "c": 11.031}, "sites": [["Ni", "2a", 0, 0, 0], ["Au", "4e", 0, 0, 0.3466]], "relaxed_in": "r²SCAN", "starting_structure": "a calculated one from the Alexandria database"}, "values": {"log_moment_slope_with_log_volume": 2.44, "hydrostatic_bulk_modulus_GPa": 151}, "ground_state": {"method": "r²SCAN", "program": "dft", "energy_above_hull_meV_per_atom": 77, "magnetic_order": "antiferromagnetic"}, "notes_on_the_results": {"notes": ["With 2% less and more volume (steps of 0.02 in ln V), and the shape and atoms relaxed, in the same magnetic order, the pressure changes by +3.18 and −2.87 GPa, which is a bulk modulus of 151 GPa. Each 1% of volume changes a by 0.26% and c by 0.49%.", "The integral of the spin density's size, which is 0.31 μB per atom, changes by −5.35% when squeezed and by +4.42% when stretched, so d ln m/d ln V is 2.44.", "Its elastic constants didn't settle whether the structure is mechanically stable, and these results are for it with its symmetry kept.", "The remaining notes are on the crystal's structure and ground state.", "Only some starts reach its moments, and DFT often gives such a metal moments that the real one lacks, so this one's may not be real.", "In its magnetic order, a distortion strains the crystal by up to 0.6%, which is averaged out in the structure that is given."]}, "run_times": {"this_property": ["r²SCAN relaxation in a fixed cell, 7 runs (6 atoms, 972 k-points, spin-polarised): from 16 s to 61 s (both of those: 3 steps) on 16 vCPUs, summing to 4.1 min."]}}